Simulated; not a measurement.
{"formula": "GdMoO4Br", "space_group": "P-1", "property": "orbital make-up of the electronic states", "method": {"name": "r²SCAN, with Löwdin's projections of the states", "program": "our DFT code", "known_error": "In our tests on 61 crystals, our DFT code and VASP agreed within 0.05 eV on a centre and 1 point on a share nine times in ten, but another choice of orbitals often changes a share by 10 to 60% of itself, and typically moves a centre by 0.1 eV, or by 0.3 for an early metal's d and 0.7 for a metal's p."}, "notes": ["Our DFT code projects the states on free atoms' orbitals, made orthogonal by Löwdin's method, and our own script averages over energy, so counts and shares are approximate.", "A shell's centre is the mean energy of the middle 80% of its filled states, over all its element's atoms, and its marks are the means around their 10% and 90% points. Its count includes its share of the bonds, so a formally empty shell has one too.", "What a shell has below the lowest energy that is counted, as in the 2s bands of N, O and F, is left out, so its count can be short.", "r²SCAN puts Gd's filled 4f states about 3 eV too high, and its empty ones too low.", "Energies are from the valence-band top, and states are counted down to −12 eV. A shell may have gaps between its marks, so its centre is a mean and needn't be a level. Weight in a distant band can pull a mark far out, and the centre too.", "The shares of the highest filled and the lowest empty state are means over any states that are degenerate with them. Those within 0.3 eV can differ, since a flatter band nearby can outweigh that state.", "The rest of the states lies in shells that aren't named, such as most elements' outer s, or in no orbital, as between the atoms. Most metals' empty p shells aren't projected on, so their neighbours' counts and shares take in part of that weight.", "The d shell of Gd is wide enough to take in part of the neighbours' states, so its weight in the filled states can be too high.", "These states are calculated without spin–orbit coupling, which would split Br 4p and Gd 4f.", "The remaining notes are on the crystal's structure and ground state.", "The gap in r²SCAN is typically 20 to 30% too narrow, by our tests.", "r²SCAN can choose the wrong magnetic order, or give one to a crystal that really has none."], "caution": "The crystal's structure or ground state is in some doubt; see the notes after the results.", "values": {"filled_shells": {"Gd 5d": {"electrons_per_atom": 1.1, "centre_eV": -3.81, "lower_mark_eV": -5.9, "upper_mark_eV": -1.4}, "Gd 4f": {"electrons_per_atom": 7.1, "centre_eV": -3.95, "lower_mark_eV": -4.2, "upper_mark_eV": -3.5}, "Mo 4d": {"electrons_per_atom": 3.4, "centre_eV": -5.41, "lower_mark_eV": -6.0, "upper_mark_eV": -4.3}, "O 2p": {"electrons_per_atom": 4.7, "centre_eV": -3.73, "lower_mark_eV": -5.8, "upper_mark_eV": -2.1}, "Br 4p": {"electrons_per_atom": 5.4, "centre_eV": -1.33, "lower_mark_eV": -2.9, "upper_mark_eV": -0.7}}, "shares_within_0.3_eV_of_the_valence_band_top_percent": {"Br 4p": 91, "Gd 5d": 4, "O 2p": 1, "Gd 4f": 1, "the rest": 2}, "shares_within_0.3_eV_of_the_conduction_band_bottom_percent": {"Mo 4d": 51, "O 2p": 25, "Gd 5d": 14, "Gd 4f": 5, "Br 4p": 1, "the rest": 4}, "shares_of_the_highest_filled_state_percent": {"Br 4p": 91, "Gd 5d": 5, "O 2p": 2, "the rest": 1}, "shares_of_the_lowest_empty_state_percent": {"Mo 4d": 51, "Gd 5d": 22, "O 2p": 21, "Br 4p": 1, "Gd 4f": 1, "the rest": 3}}, "structure": {"cell": {"a": 6.911, "b": 7.283, "c": 11.048, "alpha": 105.4, "beta": 107.39, "gamma": 92.94}, "sites": [["Gd", "2i", 0.1099, 0.3487, 0.2323], ["Gd", "2i", 0.1474, 0.1226, 0.7316], ["Mo", "2i", 0.2314, 0.814, 0.1336], ["Mo", "2i", 0.2742, 0.5929, 0.6289], ["O", "2i", 0.1047, 0.0173, 0.1795], ["O", "2i", 0.1236, 0.6516, 0.2006], ["O", "2i", 0.1586, 0.7932, 0.7003], ["O", "2i", 0.1688, 0.7291, 0.9612], ["O", "2i", 0.1729, 0.5091, 0.4547], ["O", "2i", 0.2125, 0.4184, 0.7009], ["O", "2i", 0.4609, 0.3527, 0.3276], ["O", "2i", 0.5031, 0.1323, 0.7937], ["Br", "2i", 0.2422, 0.014, 0.482], ["Br", "2i", 0.31, 0.2869, 0.0207]], "relaxed_in": "r²SCAN", "starting_structure": "a calculated one from the Materials Project"}, "ground_state": {"method": "r²SCAN", "program": "our DFT code", "energy_above_hull_meV_per_atom": 0, "magnetic_order": "ferrimagnetic", "kind_of_order_is_decided_in_this_method": false}, "notes_on_the_results": {"notes": ["The remaining notes are on the crystal's structure and ground state.", "Learned potentials relaxed some other structures of this formula and put them higher, and DFT didn't calculate them, so one may still be lower.", "The magnetic order is undecided, since the lowest states are too close to rank with confidence. Its opposed Gd moments are equal, as in an antiferromagnet, and it counts as ferrimagnetic only because no symmetry relates their sites."]}, "run_times": {"this_property": ["Our DFT code, r²SCAN single point with density of states (28 atoms, 48 k-points, 432-point k-mesh for the density of states, spin-polarised): 8.4 min on 16 vCPUs (AMD EPYC)."]}}